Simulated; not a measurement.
{"formula": "In3PTe3", "space_group": "Pmn2_1", "property": "piezoelectric response", "method": {"name": "r²SCAN+rVV10, from the Berry phases and stresses of strained cells, the Born charges and the vibrations at Γ, at 0 K, with the response to a field in r²SCAN", "program": "dft", "known_error": "In our tests of r²SCAN on three crystals like wurtzite, d₃₃ was 2 to 20% from the measured one, and a soft crystal's coefficients, or those whose electrons' and atoms' parts largely cancel, can be much further off."}, "notes": ["The coefficients are the independent ones of one domain, in Voigt's notation, with x along a and y in the plane of a and b. e is for a held strain, and d for a free crystal. Both change sign in the inverted crystal.", "The values leave out spin–orbit coupling.", "The remaining notes are on the crystal's structure and ground state.", "The ground state's two gaps alone don't show whether spin–orbit coupling has inverted the bands."], "caution": "Some of these results are doubtful; see the notes after them.", "structure": {"cell": {"a": 4.305, "b": 17.345, "c": 6.123}, "sites": [["In", "2a", 0, 0.0549, 0], ["In", "2a", 0, 0.57, 0.0327], ["In", "2a", 0, 0.8169, 0.0387], ["P", "2a", 0, 0.9414, 0.2652], ["Te", "2a", 0, 0.1941, 0.2392], ["Te", "2a", 0, 0.4234, 0.2325], ["Te", "2a", 0, 0.6925, 0.3129]], "relaxed_in": "r²SCAN+rVV10", "starting_structure": "a calculated one, made by putting other elements into a structure from the Materials Project or the Crystallography Open Database and relaxing it with the learned potential PET-OMat"}, "values": {"largest_longitudinal_e_C_per_m2": null, "largest_longitudinal_d_pC_per_N": null, "largest_shear_d_pC_per_N": null, "size_of_hydrostatic_d_pC_per_N": null, "largest_longitudinal_g_mV_m_per_N": null, "largest_thickness_coupling_k2_percent": null, "largest_shear_thickness_coupling_k2_percent": null, "largest_clamped_film_e31f_C_per_m2": null, "largest_harvesting_figure_GPa": null, "e_C_per_m2": null, "d_pC_per_N": null}, "ground_state": {"method": "r²SCAN+rVV10", "program": "dft", "energy_above_hull_meV_per_atom": 16, "magnetic_order": "none"}, "notes_on_the_results": {"notes": ["The numbers that follow are only as calculated, and are too unsure to count as results. In r²SCAN+rVV10 the least direct gap is only 0.23 eV, under our limit of 0.3 eV, below which the response to a field may not be converged.", "Piezoelectric stress coefficients, with x along a and y in the plane of a and b: e₁₅ = −0.07, e₂₄ = 0.21, e₃₁ = 0.00, e₃₂ = 0.25 and e₃₃ = 0.11 C/m². Strain coefficients, for a free crystal, as calculated but too unsure to count: d₁₅ = −2.7, d₂₄ = 8.7, d₃₁ = −0.8, d₃₂ = 4.2 and d₃₃ = 0.4 pC/N.", "Elastic constants, with the atoms free and no field: C₁₁ = 71.8, C₁₂ = 11.9, C₁₃ = 26.4, C₂₂ = 60.6, C₂₃ = 26.5, C₃₃ = 50.7, C₄₄ = 24.7, C₅₅ = 26.3 and C₆₆ = 9.4 GPa.", "The longitudinal e is largest in size along (x, y, z) = (0.00, 0.78, 0.63), at +0.29 C/m². Of that, −0.52 comes from the electrons with the atoms held, and +0.81 from the atoms' shifts.", "A plate's most nearly longitudinal thickness vibration has a coupling k² of up to 1.1%, with the plate's normal along (x, y, z) = (0.00, 0.77, 0.63). Along it, the static permittivity with the cell held is 12.3, and the stiffness against stretching is 66 GPa. A shear thickness vibration's k² is up to 1.7%, with the normal along b. Its motion is along (x, y, z) = (0.00, 0.00, 1.00), with an e of 0.21 C/m² in size and a stiffness at zero field of 24.7 GPa. The static permittivity along that normal is 12.1.", "In a film that its substrate holds in the plane, the transverse coefficient e₃₁,f, which is the charge on its faces for a stretch in the plane, is up to 0.20 C/m² in size, with the film's normal along c. With that normal, e₃₁,f is +0.20 C/m² for a stretch along (x, y, z) = (0.00, 1.00, 0.00), against −0.06 for one across that. Of the +0.20, −0.52 comes from the electrons with the atoms held, and +0.72 from the atoms' shifts. The harvesting figure e₃₁,f²/ε is up to 0.35 GPa, with the normal along c, where the film's relative permittivity is 12.6.", "In size, the largest longitudinal d is 5.0 pC/N, along (x, y, z) = (0.00, 0.81, 0.58). The largest voltage coefficient g of a plate with electrodes on its faces, which is d over the free crystal's permittivity, both along its normal, is 45.6 mV m/N, along (x, y, z) = (0.00, 0.81, 0.58). The largest shear coefficient of any cut is 8.7 pC/N in size, with the field along b, and the shear in a plane that contains the field. The hydrostatic coefficient, which is the polarisation that an equal pressure on all sides gives, is 3.8 pC/N in size. For a field along the polar axis, in whichever sense gives the larger result, the least of the three principal strain coefficients is −0.8 pC/N. That is no further from zero than its error of 0.8 pC/N, so its sign isn't settled.", "The remaining notes are on the crystal's structure and ground state.", "In r²SCAN+rVV10, a gap as narrow as this crystal's is often half the real one, or less."]}, "run_times": {"this_property": ["r²SCAN+rVV10 finite-difference Γ-point phonons with their ground state (14 atoms, 100 k-points): 3.8 min on 16 vCPUs (AMD EPYC).", "r²SCAN DFPT permittivity and Born charges with their ground state (14 atoms, 100 k-points, further k-points of its own for the field's response): 93 s on 16 vCPUs (AMD EPYC).", "r²SCAN+rVV10 single point with Berry-phase polarisation, 7 runs (14 atoms, 264 k-points): 18 s to 1.7 min each on 16 vCPUs, summing to 4.2 min.", "Together these used 2.5 vCPU-hours."]}}